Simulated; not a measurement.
{"formula": "Ba4Ge3S9Cl2", "space_group": "P6_3", "property": "relaxed structure and ground state", "method": {"name": "r²SCAN", "program": "dft", "in_general": "The crystal is relaxed with density functional theory in a plane-wave PAW code, using r²SCAN, a meta-GGA functional, with spin. DFT starts from a learned potential's guess (PET-MAD or PET-OMat) where that lies near the starting structure, and from the starting structure too where the guess goes far. A few collinear magnetic orders are tried wherever a moment survives, and the relaxation keeps the starting symmetry unless such an order lowers it. All this is at 0 K, for perfectly ordered crystals, without zero-point energy, spin–orbit coupling, a Hubbard U or long-range dispersion forces."}, "values": {"volume_Å3_per_atom": 28.63, "density_g_per_cm3": 3.63, "formation_energy_eV_per_atom": -1.613, "cohesive_energy_eV_per_atom": 4.33, "band_gap_eV": 3.09, "least_direct_gap_eV": 3.15, "magnetic_order": "none"}, "structure": {"cell": {"a": 9.893, "c": 12.159}, "sites": [["Ba", "2b", "1/3", "2/3", 0], ["Ba", "6c", 0.0775, 0.3296, 0.6825], ["Ge", "6c", 0.1156, 0.4484, 0.3492], ["S", "6c", 0.0682, 0.7462, 0.938], ["S", "6c", 0.0848, 0.4242, 0.1721], ["S", "6c", 0.1177, 0.6659, 0.4112], ["Cl", "2a", 0, 0, 0.213], ["Cl", "2b", "1/3", "2/3", 0.7405]], "relaxed_in": "r²SCAN", "starting_structure": "a measured one from the Crystallography Open Database", "before_relaxation": {"space_group": "P6_3", "cell": {"a": 9.82, "c": 12.054}, "sites": [["Ba", "2b", "1/3", "2/3", 0], ["Ba", "6c", 0.0785, 0.329, 0.6831], ["Ge", "6c", 0.1159, 0.4481, 0.3511], ["S", "6c", 0.0699, 0.7499, 0.9385], ["S", "6c", 0.0866, 0.4256, 0.173], ["S", "6c", 0.1166, 0.6652, 0.4149], ["Cl", "2a", 0, 0, 0.2071], ["Cl", "2b", "1/3", "2/3", 0.7396]]}}, "measured": ["Measured at an unlisted temperature: a = 9.820 Å and c = 12.054 Å (Liu et al., Dalton Transactions, 2017; COD 7041862). The relaxed volume is 2.4% larger. In the measured cell, the relaxed fractional coordinates put every atom within 0.09 Å of its measured place."], "notes_on_the_results": {"notes": ["Relaxed Ba₄Ge₃S₉Cl₂: space group P6_3, 36 atoms in the primitive cell, 28.63 Å³ per atom, 3.63 g/cm³", "Neighbours: Ba1 has 1 Cl at 3.16 Å and 6 S (3 at 3.18 and 3 at 3.21 Å). Ba2 has 2 Cl at 2.98 and 3.10 Å and 7 S at 3.22 to 3.96 Å [1 more S at 4.56 Å]. Ge has 4 S (1 at 2.16, 1 at 2.17 and 2 at 2.27 Å) [GeS₄ tetrahedron, angles 103 to 114°]. S1 has 1 Ge at 2.16 Å and 3 Ba (1 at 3.18, 1 at 3.22 and 1 at 3.58 Å). S2 has 1 Ge at 2.17 Å and 4 Ba at 3.21 to 3.59 Å. S3 has 2 Ge at 2.27 Å (111° apart) and 2 Ba at 3.40 and 3.96 Å. Cl1 has 3 Ba at 2.98 Å. Cl2 has 4 Ba (3 at 3.10 and 1 at 3.16 Å). The shortest Ge–Ge distance is 3.74 Å.", "Formation energy: −1.613 eV per atom, from bcc Ba (space group Im-3m), Ge (space group Fd-3m), orthorhombic S₈ (space group Fddd) and Cl₂ molecules.", "Magnetism: no moments survive from a start with parallel spins.", "Band gap (r²SCAN): 3.09 eV, indirect, from M to Γ. The least direct gap is 3.15 eV, at Γ."]}, "run_times": {"this_calculation": ["The learned potential PET-MAD, first guess at the structure, which DFT may not use (36 atoms): 14 s on 4 vCPUs (AMD EPYC).", "r²SCAN single point, 2 runs (36 atoms): 18 s (18 k-points, spin-polarised) and 19 s (48 k-points) on 16 vCPUs (AMD EPYC).", "r²SCAN relaxation (36 atoms, 18 k-points, 7 steps): 22 s on 16 vCPUs (AMD EPYC).", "r²SCAN single point with band energies, 2 runs (36 atoms, 18 k-points): 33 s (bands at 36 k-points) and 41 s (bands at 24 k-points) on 16 vCPUs (AMD EPYC).", "Together these used 36 vCPU-minutes."]}}